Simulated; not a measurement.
{"material": "Pb(001) on Pt₂Si(101) (ThH₂ structure)", "family": "metal films on silicides and a germanide", "design": {"metal": "Pb(001)", "substrate": "Pt2Si(101)"}, "interface": "Pb(001) on Pt₂Si(101) (ThH₂ structure)", "metal_structure": "fcc", "model": "A clean film on a clean face, at 0 K. It is strained to a common cell with at least six of its atoms to a layer, and never to a smaller one or a multiple of that, even where the two lattices match, so it usually meets the face at many different sites. The work of adhesion is the work to part them, or twice the metal's surface energy if that is less. The contact angle follows from it by the Young–Dupré equation.", "method": "r²SCAN+rVV10 with PAW at 450 eV, in the DFT code. The learned potential PET-MAD searched for the face's reconstruction and the film's placing, and DFT relaxed the lowest that it found, with the ceramic's lower half held and the film's outer layers rigid. There is no dipole correction. Each material's crystal and surface energy, and an insulator's band edges, were calculated once beforehand, and aren't among this design's timed runs.", "check_against_measurements": {"summary": "No measurement of wetting was found for these crystals, so the values are unchecked. On insulating oxides and halides, the same method's changes were 0.73 J/m² off, against 0.84 for predicting none.", "properties": {}}, "caution": "Some of these results are doubtful; see the notes after them.", "work_of_adhesion_J_per_m2": 0.93, "work_to_part_J_per_m2": 1.72, "work_to_part_before_sides_relax_J_per_m2": 2.25, "work_to_part_by_PET_MAD_J_per_m2": 1.42, "given_back_as_sides_relax_J_per_m2": {"film": 0.41, "ceramic": 0.13}, "contact_angle_degrees": 0, "metal_surface_energy_J_per_m2": 0.47, "ceramic_surface_energy_mean_of_both_faces_J_per_m2": 1.71, "first_layer_above_highest_ceramic_atom_angstrom": 2.06, "first_layer_to_nearest_ceramic_atom": {"Pb–Pt": {"least_angstrom": 2.78, "mean_angstrom": 2.88, "film_atoms": 8, "film_atoms_near_the_least": 8, "near_means_within_angstrom": 0.35}, "Pb–Si": {"least_angstrom": 3.14, "mean_angstrom": 3.37, "film_atoms": 8, "film_atoms_near_the_least": 7, "near_means_within_angstrom": 0.35}}, "in_the_top_angstrom_of_a_cell_of_the_bare_face": "1 Pt and 1 Si", "area_angstrom2": 98.0, "film_principal_strains": [0.0161, -0.0172], "angle_as_laid_between_film_shortest_in_plane_bond_and_face_shortest_repeat_degrees": 0.0, "k_mesh": [4, 2, 1], "crystals": ["Pt₂Si is indexed in I4/mmm, with a = 3.935 Å, c = 5.933 Å, as DFT relaxed it. It started from the Crystallography Open Database's entry 1539010, which PET-MAD relaxed first."], "structure_relaxed_by_PET_MAD": {"cell_angstrom": [[-6.231, 3.444, 0.0], [-9.777, -10.331, 0.0], [0.0, 0.0, 28.904]], "elements": ["Pt", "Pt", "Pt", "Pt", "Pt", "Pt", "Pt", "Si", "Si", "Si", "Si", "Si", "Si", "Si", "Pt", "Pt", "Pt", "Pt", "Pt", "Pt", "Pt", "Pt", "Pt", "Pt", "Pt", "Pt", "Pt", "Pt", "Si", "Si", "Si", "Si", "Si", "Si", "Si", "Pt", "Pt", "Pt", "Pt", "Pt", "Pt", "Pt", "Pt", "Pt", "Pt", "Pt", "Pt", "Pt", "Pt", "Si", "Si", "Si", "Si", "Si", "Si", "Si", "Pt", "Pt", "Pt", "Pt", "Pt", "Pt", "Pt", "Pb", "Pb", "Pb", "Pb", "Pb", "Pb", "Pb", "Pb", "Pb", "Pb", "Pb", "Pb", "Pb", "Pb", "Pb", "Pb", "Pb", "Pb", "Pb", "Pb", "Pb", "Pb", "Pb", "Pb", "Pb", "Pb", "Pb", "Pb", "Pb", "Pb", "Pb", "Pb"], "positions_angstrom": [[-8.539, -4.274, 5.5], [-12.606, -4.274, 5.5], [-6.636, -0.83, 5.5], [-4.472, -4.274, 5.5], [-10.442, -7.718, 5.5], [-4.732, 2.613, 5.5], [-2.569, -0.83, 5.5], [-10.542, -5.414, 6.004], [-14.609, -5.414, 6.004], [-8.638, -1.97, 6.004], [-6.475, -5.414, 6.004], [-2.668, 1.473, 6.004], [-6.735, 1.473, 6.004], [-4.572, -1.97, 6.004], [-8.441, -6.575, 6.941], [-12.508, -6.575, 6.941], [-6.538, -3.131, 6.941], [-10.605, -3.131, 6.941], [-0.567, 0.312, 6.941], [-4.634, 0.312, 6.941], [-8.701, 0.312, 6.941], [-10.474, -5.451, 8.523], [-14.541, -5.451, 8.523], [-8.571, -2.007, 8.523], [-6.407, -5.451, 8.523], [-2.601, 1.436, 8.523], [-6.668, 1.436, 8.523], [-4.504, -2.007, 8.523], [-8.394, -6.599, 9.353], [-12.461, -6.599, 9.353], [-6.491, -3.156, 9.353], [-10.558, -3.156, 9.353], [-0.521, 0.288, 9.353], [-4.588, 0.288, 9.353], [-8.655, 0.288, 9.353], [-8.498, -4.292, 10.184], [-12.567, -4.296, 10.184], [-6.59, -0.846, 10.196], [-4.43, -4.292, 10.172], [-10.403, -7.74, 10.172], [-4.692, 2.587, 10.198], [-2.52, -0.855, 10.19], [-8.397, -6.594, 11.79], [-12.468, -6.604, 11.797], [-6.491, -3.145, 11.796], [-10.563, -3.156, 11.79], [-0.522, 0.282, 11.807], [-4.565, 0.277, 11.811], [-8.651, 0.292, 11.805], [-8.484, -4.298, 12.68], [-12.554, -4.304, 12.681], [-6.573, -0.839, 12.717], [-4.422, -4.296, 12.638], [-10.394, -7.742, 12.636], [-4.69, 2.57, 12.722], [-2.483, -0.874, 12.72], [-10.475, -5.469, 13.419], [-14.547, -5.444, 13.414], [-8.578, -2.006, 13.415], [-6.393, -5.439, 13.413], [-2.604, 1.442, 13.446], [-6.649, 1.424, 13.455], [-4.51, -2.006, 13.443], [-0.847, -1.758, 16.221], [-4.294, 0.129, 15.41], [-6.641, -3.1, 15.317], [-8.345, -6.371, 15.329], [-10.303, -9.064, 15.512], [-3.217, -3.652, 15.498], [-10.71, -3.306, 15.326], [-12.599, -6.49, 15.321], [1.325, -0.75, 18.377], [-2.074, 0.825, 18.42], [-3.707, -2.1, 18.406], [-5.301, -5.093, 18.268], [-6.939, -8.043, 18.272], [-6.807, -0.7, 18.366], [-8.526, -3.621, 18.259], [-10.199, -6.539, 18.27], [-1.272, -1.519, 20.927], [-4.387, 0.203, 20.927], [-6.052, -2.81, 20.927], [-7.718, -5.823, 20.927], [-9.383, -8.836, 20.927], [-2.937, -4.532, 20.927], [-10.833, -4.101, 20.927], [-12.498, -7.114, 20.927], [1.119, -0.873, 23.404], [-1.997, 0.849, 23.404], [-3.662, -2.164, 23.404], [-5.328, -5.178, 23.404], [-6.993, -8.191, 23.404], [-6.778, -0.442, 23.404], [-8.443, -3.456, 23.404], [-10.108, -6.469, 23.404]]}, "structure_relaxed_by_DFT": {"cell_angstrom": [[-6.231, 3.444, 0.0], [-9.777, -10.331, 0.0], [0.0, 0.0, 28.904]], "elements": ["Pt", "Pt", "Pt", "Pt", "Pt", "Pt", "Pt", "Si", "Si", "Si", "Si", "Si", "Si", "Si", "Pt", "Pt", "Pt", "Pt", "Pt", "Pt", "Pt", "Pt", "Pt", "Pt", "Pt", "Pt", "Pt", "Pt", "Si", "Si", "Si", "Si", "Si", "Si", "Si", "Pt", "Pt", "Pt", "Pt", "Pt", "Pt", "Pt", "Pt", "Pt", "Pt", "Pt", "Pt", "Pt", "Pt", "Si", "Si", "Si", "Si", "Si", "Si", "Si", "Pt", "Pt", "Pt", "Pt", "Pt", "Pt", "Pt", "Pb", "Pb", "Pb", "Pb", "Pb", "Pb", "Pb", "Pb", "Pb", "Pb", "Pb", "Pb", "Pb", "Pb", "Pb", "Pb", "Pb", "Pb", "Pb", "Pb", "Pb", "Pb", "Pb", "Pb", "Pb", "Pb", "Pb", "Pb", "Pb", "Pb", "Pb", "Pb"], "positions_angstrom": [[-8.539, -4.274, 5.5], [-12.606, -4.274, 5.5], [-6.636, -0.83, 5.5], [-4.472, -4.274, 5.5], [-10.442, -7.718, 5.5], [-4.732, 2.613, 5.5], [-2.569, -0.83, 5.5], [-10.542, -5.414, 6.004], [-14.609, -5.414, 6.004], [-8.638, -1.97, 6.004], [-6.475, -5.414, 6.004], [-2.668, 1.473, 6.004], [-6.735, 1.473, 6.004], [-4.572, -1.97, 6.004], [-8.441, -6.575, 6.941], [-12.508, -6.575, 6.941], [-6.538, -3.131, 6.941], [-10.605, -3.131, 6.941], [-0.567, 0.312, 6.941], [-4.634, 0.312, 6.941], [-8.701, 0.312, 6.941], [-10.474, -5.451, 8.523], [-14.541, -5.451, 8.523], [-8.571, -2.007, 8.523], [-6.407, -5.451, 8.523], [-2.601, 1.436, 8.523], [-6.668, 1.436, 8.523], [-4.504, -2.007, 8.523], [-8.394, -6.599, 9.353], [-12.461, -6.599, 9.353], [-6.491, -3.156, 9.353], [-10.558, -3.156, 9.353], [-0.521, 0.288, 9.353], [-4.588, 0.288, 9.353], [-8.655, 0.288, 9.353], [-8.487, -4.298, 10.171], [-12.556, -4.303, 10.172], [-6.577, -0.856, 10.191], [-4.422, -4.299, 10.161], [-10.393, -7.744, 10.16], [-4.679, 2.578, 10.191], [-2.508, -0.863, 10.184], [-8.375, -6.613, 11.763], [-12.449, -6.614, 11.773], [-6.474, -3.165, 11.772], [-10.54, -3.174, 11.764], [-0.496, 0.27, 11.778], [-4.535, 0.255, 11.784], [-8.632, 0.271, 11.778], [-8.458, -4.327, 12.668], [-12.519, -4.32, 12.671], [-6.542, -0.877, 12.717], [-4.388, -4.32, 12.627], [-10.361, -7.77, 12.626], [-4.645, 2.555, 12.72], [-2.446, -0.901, 12.732], [-10.446, -5.494, 13.383], [-14.506, -5.459, 13.384], [-8.549, -2.039, 13.382], [-6.362, -5.458, 13.377], [-2.562, 1.416, 13.413], [-6.604, 1.397, 13.364], [-4.471, -2.036, 13.415], [-0.822, -1.782, 16.093], [-4.214, 0.079, 15.417], [-6.596, -3.068, 15.306], [-8.262, -6.35, 15.329], [-10.236, -9.053, 15.489], [-3.213, -3.732, 15.495], [-10.703, -3.396, 15.326], [-12.585, -6.546, 15.304], [1.357, -0.692, 18.151], [-2.102, 0.842, 18.363], [-3.731, -2.101, 18.34], [-5.345, -5.03, 18.106], [-6.858, -8.013, 18.112], [-6.794, -0.732, 18.156], [-8.56, -3.624, 18.126], [-10.253, -6.529, 18.123], [-1.272, -1.527, 20.662], [-4.387, 0.195, 20.662], [-6.052, -2.818, 20.662], [-7.718, -5.831, 20.662], [-9.383, -8.844, 20.662], [-2.937, -4.54, 20.662], [-10.833, -4.11, 20.662], [-12.498, -7.123, 20.662], [1.119, -0.881, 23.139], [-1.996, 0.841, 23.139], [-3.662, -2.172, 23.139], [-5.327, -5.186, 23.139], [-6.992, -8.199, 23.139], [-6.777, -0.451, 23.139], [-8.442, -3.464, 23.139], [-10.108, -6.477, 23.139]]}, "work_of_adhesion_is_capped": "The calculated work to part is larger than the metal's own work of cohesion, so the work of adhesion is the latter. The work to part is the interface's, and a margin of under about 0.1 J/m² doesn't settle which would break first.", "notes_on_the_results": {"warnings": ["The first layer's atoms have moved sideways against one another by 0.6 Å in rms, so that layer has turned or rearranged under the rest of the film, and the results are for that structure. In PET-MAD this placing takes 1.42 J/m² to part, against a median of 1.40 for all 16.", "The ceramic's top, from which the height is taken, is at its highest Pt, and 0.21 Å above the bare face's. Of the atoms in its outer 1 Å, 7 of 7 Pt have risen by 0.16 to 0.21 Å. The rest have kept their heights within 0.1 Å."]}, "run_times": ["search of a film's placings with PET-MAD (95 atoms): 125 s on 16 vCPUs (AMD EPYC).", "r²SCAN+rVV10 relaxation of a slab, 5 runs (32 to 95 atoms): 42 to 263 s each on 16 vCPUs (AMD EPYC, Intel Xeon)."]}